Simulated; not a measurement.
{"material": "amorphous SiO₂/largely crystalline HfO₂ with an oxide layer of 50% Lu and 50% Ti", "family": "dipole layers between amorphous silica and largely crystalline hafnia", "design": {"dopant": "Lu", "codopant": "Ti", "share": 50}, "added_cations_1e14_per_cm2": {"Lu": 3.63, "Ti": 3.63}, "method": "Learned potentials made this structure. NEP89 quenched the two films, and PET-MAD relaxed them, and then, with every mass set to 25 u, melted the middle of the stack at 5000 K, held it at 3200 K for 4.5 ps, cooled it to 1400 K in 9 ps and then to 100 K, and relaxed it. r²SCAN at 500 eV (PAW, Γ point, dipole correction) then relaxed it for up to 12 steps, towards 0.12 eV/Å. Atoms tagged 0 stayed where the potentials put them, and those tagged 2 moved as one body. The undoped stacks' and crystalline oxides' values were calculated beforehand in the DFT code, with the same PAW files. A threshold shift is the vacuum step of a blank, which is the same stack with a layer of HfO₂, less this stack's.", "check_against_measurements": "This method missed its check: for six elements, differences between mean shifts were 0.32 V off, where 0.25 was allowed and predicting no change gives 0.44. That supports a large change's direction, and not its size. The other quantities are unchecked. No measured shift was compared for Lu. Measured with Ti alone, in other stacks: about +0.25 V for 1 nm of its oxide (Maeng et al., Applied Physics Letters 96, 082905, 2010).", "limits": "There is no silicon channel, gate metal or fixed charge, and the layer was put at the interface by hand. The potentials have no explicit long-range electrostatics. PET-MAD's energies favour large dipoles more than r²SCAN's do, so it probably exaggerates differences between layers. The slab's free faces can set its gap. The melt's height is fixed by an assumed volume for each oxide, which the added thickness mostly repeats.", "note": "This is one small glass. Its step scatters from glass to glass by 0.6 to 1.2 V, depending on the layer, so only the mean of many is a prediction. A state's shares are as the DFT code divides it among the atoms, and another division would give other shares.", "zero_of_the_shifts": "The blank only adds HfO₂ to HfO₂, which should shift nothing, yet its vacuum step lies 0.26 ± 0.05 V from that of the stack with no layer, for an unknown cause. So the zero of these shifts is unsure by about that much, and those from the blank were mostly more negative than the measured ones. This layer's mean shift is negative from the blank and positive from the stack with no layer, so the calculation doesn't show which way it moves a threshold.", "threshold_shift_of_all_cells_V": {"mean": -0.128, "standard_error": 0.069, "cells": 127, "mean_from_the_stack_with_no_layer": 0.135}, "r2SCAN": {"vacuum_step_hafnia_less_silica_eV": -2.056, "slab_gap_eV": 3.309, "highest_filled_state_shares": {"O": 0.93, "Si": 0.0, "Hf": 0.05, "Lu": 0.01, "Ti": 0.01}, "lowest_empty_state_shares": {"O": 0.2, "Si": 0.0, "Hf": 0.04, "Lu": 0.0, "Ti": 0.75}, "threshold_shift_V": 0.354, "largest_force_left_eV_per_angstrom": 0.104, "dopants": {"Lu": {"effective_coordination_number": 4.9, "oxygen_bond_angstrom": 2.182, "share_of_its_oxygens_on_Si": 0.47, "share_of_its_oxygens_on_Hf": 0.41}, "Ti": {"effective_coordination_number": 4.6, "oxygen_bond_angstrom": 1.889, "share_of_its_oxygens_on_Si": 0.06, "share_of_its_oxygens_on_Hf": 0.76}}, "Si_O_Si_bridges": 42, "oxygens_on_one_Si": 12, "O_O_bonds": 0}, "structure_from_the_learned_potentials": {"cell_angstrom": [10.5, 10.5, 29.0], "elements": "O O O O O Si Si Si Si O Si Si O O O O O O O O Si Si O O Si Si O O O O Si O O Si Si O O Si O O Si Si Si Si O Si O O O O O O Si Si O O O Si O O O O O Si O O O O O Si O O Hf O Hf Hf Hf Hf O O O O O O O O O O O Hf O O O O O O O O O O O O O O Hf Hf Hf O O O O O Hf Hf Hf O O O O O Hf Hf Hf Hf Hf Hf O Hf O Hf Hf O O O O O Hf Hf O O Hf O O O O O O O O O O O O Lu O O Ti Ti Lu O Ti Lu Ti O Lu O", "tags": "0110100111100100111001010110001111000011111110111000011100000000001110012211112111212112212221211212122112122121212112121221222211221111212221121111111111111111111111", "positions_angstrom": [[1.5, 6.109, 8.631], [9.479, 4.5, 11.886], [0.01, 8.884, 12.133], [9.453, 1.032, 5.304], [1.406, 8.397, 18.034], [4.208, 8.184, 6.309], [9.647, 2.476, 6.099], [0.606, 6.7, 15.537], [2.897, 4.896, 16.256], [4.437, 10.059, 11.256], [6.928, 4.176, 9.55], [3.072, 6.487, 8.498], [7.533, 4.379, 8.001], [7.574, 1.383, 14.74], [8.498, 3.562, 5.686], [2.8, 2.696, 7.623], [1.925, 1.51, 9.684], [5.364, 3.881, 10.102], [10.138, 0.852, 16.029], [9.347, 2.106, 7.662], [7.524, 4.675, 6.414], [2.013, 1.625, 11.258], [7.769, 8.031, 7.743], [8.26, 6.865, 12.46], [6.704, 9.218, 7.773], [0.286, 7.132, 9.019], [0.686, 8.298, 15.239], [3.265, 4.152, 5.539], [8.193, 6.123, 6.03], [9.105, 8.671, 5.503], [4.434, 3.769, 11.508], [5.469, 3.682, 12.758], [9.073, 0.606, 9.832], [7.985, 1.507, 10.656], [9.963, 10.041, 5.816], [0.976, 9.902, 5.296], [5.645, 8.907, 6.588], [2.952, 1.328, 8.488], [8.658, 1.924, 12.07], [3.443, 2.386, 11.615], [1.347, 8.902, 11.301], [3.672, 6.69, 11.519], [9.868, 3.002, 12.394], [8.76, 5.857, 11.266], [0.764, 2.496, 11.74], [2.338, 2.895, 6.067], [7.805, 2.887, 9.888], [3.753, 6.819, 9.918], [9.795, 6.521, 10.163], [3.351, 7.867, 7.662], [0.69, 3.065, 5.935], [9.98, 10.101, 7.438], [4.397, 5.188, 6.177], [5.295, 10.467, 9.996], [5.927, 9.201, 9.197], [7.435, 5.432, 10.431], [5.934, 4.643, 5.974], [2.359, 10.478, 5.911], [3.961, 5.355, 7.746], [3.424, 9.337, 5.489], [2.252, 0.192, 7.544], [2.692, 1.472, 5.317], [4.458, 0.77, 8.752], [8.807, 7.499, 6.636], [10.143, 7.243, 7.499], [4.354, 6.725, 5.562], [1.01, 8.456, 9.746], [6.542, 0.812, 10.689], [3.411, 5.041, 11.675], [9.003, 0.622, 8.219], [7.481, 0.161, 7.79], [3.0, 3.376, 15.701], [4.004, 4.959, 23.275], [5.154, 3.208, 23.7], [7.766, 8.277, 19.54], [3.041, 5.116, 19.543], [6.253, 2.914, 14.419], [0.533, 3.176, 18.179], [10.404, 3.218, 23.704], [1.639, 10.249, 20.041], [4.266, 5.718, 16.499], [1.994, 3.177, 19.908], [2.712, 3.216, 23.65], [7.136, 3.183, 19.991], [5.474, 4.959, 21.886], [9.743, 3.583, 16.655], [7.805, 3.99, 14.994], [5.473, 8.461, 21.883], [10.4, 10.217, 23.699], [3.768, 1.588, 16.274], [7.958, 10.215, 23.649], [8.001, 8.465, 21.692], [5.475, 1.462, 21.881], [10.037, 4.632, 19.107], [2.709, 10.212, 23.646], [9.401, 8.968, 18.742], [3.532, 9.693, 17.758], [2.753, 1.468, 21.691], [7.079, 4.626, 17.78], [2.751, 8.466, 21.687], [4.948, 6.989, 12.404], [5.151, 10.211, 23.696], [5.149, 6.709, 23.698], [4.597, 1.666, 18.392], [5.682, 6.3, 17.803], [1.339, 10.217, 22.173], [2.899, 1.227, 19.576], [8.002, 4.963, 21.694], [10.4, 6.714, 23.7], [4.27, 10.114, 20.002], [7.957, 6.718, 23.649], [3.985, 6.889, 19.024], [6.593, 3.212, 22.174], [8.183, 1.418, 19.578], [1.342, 3.218, 22.175], [2.13, 4.706, 17.743], [6.598, 6.523, 20.002], [8.004, 1.467, 21.693], [7.005, 10.232, 19.896], [7.961, 3.215, 23.651], [8.496, 5.44, 16.256], [4.002, 8.46, 23.272], [9.252, 8.464, 23.277], [8.182, 5.147, 19.621], [6.588, 6.711, 22.175], [9.255, 4.964, 23.278], [2.708, 6.716, 23.642], [4.007, 1.461, 23.275], [9.752, 6.265, 14.687], [10.409, 7.201, 18.745], [6.59, 10.213, 22.174], [0.223, 8.466, 21.887], [1.586, 6.72, 20.014], [4.792, 4.417, 18.888], [1.943, 5.831, 15.301], [7.328, 1.794, 17.851], [9.256, 1.466, 23.278], [2.811, 8.55, 19.464], [0.225, 1.47, 21.887], [2.753, 4.961, 21.689], [1.338, 6.715, 22.171], [10.48, 6.264, 16.963], [6.785, 6.471, 15.816], [0.223, 4.965, 21.885], [10.012, 1.771, 19.09], [6.095, 8.384, 18.168], [8.279, 6.658, 18.047], [7.702, 9.06, 14.442], [5.042, 1.181, 14.233], [10.115, 2.846, 13.972], [2.707, 0.291, 15.182], [5.186, 9.065, 14.237], [2.052, 1.557, 17.665], [3.753, 10.208, 13.225], [2.494, 7.864, 11.934], [9.201, 6.815, 20.317], [9.228, 2.226, 15.416], [5.236, 10.037, 18.346], [9.486, 8.226, 13.714], [1.924, 0.01, 11.752], [6.371, 10.318, 14.94], [6.398, 7.319, 13.825], [6.011, 3.038, 18.078], [5.457, 2.966, 16.273], [1.254, 10.04, 16.584], [5.632, 0.13, 16.562]]}, "structure_after_r2SCAN": {"cell_angstrom": [10.5, 10.5, 29.0], "elements": "O O O O O Si Si Si Si O Si Si O O O O O O O O Si Si O O Si Si O O O O Si O O Si Si O O Si O O Si Si Si Si O Si O O O O O O Si Si O O O Si O O O O O Si O O O O O Si O O Hf O Hf Hf Hf Hf O O O O O O O O O O O Hf O O O O O O O O O O O O O O Hf Hf Hf O O O O O Hf Hf Hf O O O O O Hf Hf Hf Hf Hf Hf O Hf O Hf Hf O O O O O Hf Hf O O Hf O O O O O O O O O O O O Lu O O Ti Ti Lu O Ti Lu Ti O Lu O", "tags": "0110100111100100111001010110001111000011111110111000011100000000001110012211112111212112212221211212122112122121212112121221222211221111212221121111111111111111111111", "positions_angstrom": [[1.5, 6.109, 8.631], [9.523, 4.387, 11.836], [-0.027, 8.817, 12.142], [9.453, 1.032, 5.304], [1.537, 7.837, 17.798], [4.208, 8.184, 6.309], [9.647, 2.476, 6.099], [0.709, 6.204, 15.294], [2.989, 4.404, 15.992], [4.352, 9.932, 11.162], [6.871, 4.096, 9.504], [3.072, 6.487, 8.498], [7.533, 4.379, 8.001], [7.595, 0.993, 14.511], [8.498, 3.562, 5.686], [2.8, 2.696, 7.623], [1.895, 1.428, 9.658], [5.302, 3.832, 10.047], [10.176, 0.37, 15.758], [9.347, 2.106, 7.662], [7.524, 4.675, 6.414], [2.0, 1.525, 11.229], [7.769, 8.031, 7.743], [8.273, 6.697, 12.407], [6.704, 9.218, 7.773], [0.267, 7.095, 9.008], [0.81, 7.817, 15.084], [3.265, 4.152, 5.539], [8.193, 6.123, 6.03], [9.105, 8.671, 5.503], [4.378, 3.684, 11.446], [5.416, 3.55, 12.694], [9.047, 0.558, 9.834], [7.915, 1.431, 10.624], [9.963, 10.041, 5.816], [0.976, 9.902, 5.296], [5.645, 8.907, 6.588], [2.952, 1.328, 8.488], [8.555, 1.91, 12.033], [3.403, 2.322, 11.544], [1.299, 8.851, 11.294], [3.611, 6.581, 11.49], [9.856, 2.881, 12.346], [8.775, 5.71, 11.205], [0.714, 2.364, 11.655], [2.338, 2.895, 6.067], [7.685, 2.754, 9.782], [3.742, 6.805, 9.915], [9.781, 6.422, 10.122], [3.351, 7.867, 7.662], [0.69, 3.065, 5.935], [9.98, 10.101, 7.438], [4.397, 5.188, 6.177], [5.258, 10.414, 9.97], [5.928, 9.166, 9.186], [7.416, 5.288, 10.442], [5.934, 4.643, 5.974], [2.359, 10.478, 5.911], [3.961, 5.355, 7.746], [3.424, 9.337, 5.489], [2.252, 0.192, 7.544], [2.692, 1.472, 5.317], [4.458, 0.77, 8.752], [8.807, 7.499, 6.636], [10.143, 7.243, 7.499], [4.354, 6.725, 5.562], [0.959, 8.418, 9.749], [6.489, 0.713, 10.745], [3.334, 4.947, 11.613], [9.003, 0.622, 8.219], [7.481, 0.161, 7.79], [3.092, 2.89, 15.431], [4.143, 4.425, 23.016], [5.293, 2.674, 23.44], [7.912, 7.757, 19.268], [3.144, 4.59, 19.288], [6.255, 2.532, 14.193], [0.62, 2.678, 17.933], [10.543, 2.684, 23.444], [1.752, 9.715, 19.788], [4.355, 5.224, 16.245], [2.081, 2.657, 19.668], [2.851, 2.682, 23.391], [7.247, 2.66, 19.743], [5.613, 4.426, 21.626], [9.719, 3.081, 16.506], [7.811, 3.58, 14.771], [5.612, 7.927, 21.624], [10.539, 9.683, 23.439], [3.851, 1.12, 16.055], [8.097, 9.682, 23.39], [8.139, 7.931, 21.432], [5.614, 0.929, 21.622], [10.18, 4.159, 18.879], [2.848, 9.679, 23.387], [9.532, 8.44, 18.448], [3.597, 9.244, 17.573], [2.892, 0.934, 21.432], [7.174, 4.142, 17.551], [2.89, 7.933, 21.427], [4.896, 6.849, 12.355], [5.29, 9.678, 23.437], [5.288, 6.176, 23.439], [4.692, 1.194, 18.203], [5.773, 5.8, 17.56], [1.478, 9.684, 21.914], [2.992, 0.705, 19.324], [8.141, 4.43, 21.435], [10.539, 6.18, 23.44], [4.395, 9.593, 19.787], [8.096, 6.184, 23.39], [4.088, 6.365, 18.773], [6.732, 2.678, 21.915], [8.285, 0.902, 19.309], [1.481, 2.684, 21.916], [2.236, 4.195, 17.483], [6.733, 6.004, 19.741], [8.143, 0.933, 21.434], [7.126, 9.712, 19.635], [8.1, 2.681, 23.391], [8.594, 4.965, 16.014], [4.141, 7.927, 23.013], [9.391, 7.931, 23.018], [8.302, 4.622, 19.37], [6.727, 6.178, 21.915], [9.394, 4.43, 23.019], [2.847, 6.183, 23.383], [4.146, 0.928, 23.015], [9.827, 5.851, 14.46], [10.544, 6.64, 18.493], [6.729, 9.679, 21.914], [0.362, 7.933, 21.628], [1.714, 6.185, 19.773], [4.895, 3.915, 18.656], [2.04, 5.335, 15.02], [7.449, 1.307, 17.594], [9.395, 0.933, 23.019], [2.933, 8.017, 19.219], [0.364, 0.936, 21.628], [2.892, 4.428, 21.43], [1.476, 6.182, 21.911], [10.617, 5.702, 16.71], [6.872, 6.036, 15.66], [0.362, 4.432, 21.626], [10.115, 1.274, 18.854], [6.194, 7.884, 17.936], [8.431, 6.142, 17.804], [7.748, 8.674, 14.445], [5.027, 0.804, 14.095], [10.159, 2.607, 13.9], [2.735, -0.192, 15.037], [5.246, 8.694, 14.159], [2.117, 1.079, 17.438], [3.735, 9.728, 13.13], [2.459, 7.793, 11.941], [9.318, 6.308, 20.063], [9.242, 1.771, 15.221], [5.344, 9.535, 18.155], [9.547, 7.935, 13.684], [1.896, -0.086, 11.722], [6.435, 9.939, 14.797], [6.434, 6.957, 13.732], [6.108, 2.554, 17.857], [5.542, 2.522, 16.079], [1.307, 9.568, 16.446], [5.674, -0.282, 16.403]]}, "run_times": ["melt and quench of 2 cells with the learned potential PET-MAD, 64 runs (166 atoms): 2,174 to 5,168 s each on 4 vCPUs (AMD EPYC, Intel Xeon).", "r²SCAN relaxation, 128 runs (166 atoms): 127 to 1,199 s each on 16 vCPUs (AMD EPYC, Intel Xeon).", "HSE06 single point, 3 runs (166 atoms): 508 to 997 s each on 16 vCPUs (AMD EPYC, Intel Xeon)."]}